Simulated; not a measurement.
{"formula": "Ga8SbAs7", "space_group": "F-43m", "property": "point defect", "of": {"defect": "Sb on Ga's site", "site": ["Ga", "16e", 0.6247, 0.6247, 0.6247]}, "method": {"name": "r²SCAN supercell at one k-point, searched from several starting structures in PBEsol, corrected for its size, and set against HSE06's band edges, with the energies of the states that are stable or nearly so from a larger supercell of 128 atoms", "program": "VASP 6.6.1, with our DFT code for the band edges and the permittivity, and pydefect 0.10.1 for the correction", "known_error": "This sort of defect wasn't checked systematically, but donors' levels deeper than 0.1 eV were 0.4 eV from measured ones on average, and anion vacancies' 0.6 eV; formation energies were 0.5 eV off for Schottky and Frenkel pairs, nearly all in halides, and a like calculation of neutral oxygen vacancies was 0.8 eV off; those tests had no larger supercell."}, "notes": ["Only the nearest neighbours are listed, so longer bonds may be left out. An element's sites are numbered in the order in which the structure lists them.", "The remaining notes are on the crystal's structure and ground state.", "With spin–orbit coupling a gap in r²SCAN is usually too narrow, so it needn't be nearer the real one than the gap without."], "caution": "Some of these results are doubtful; see the notes after them.", "structure": {"cell": {"a": 11.455}, "sites": [["Ga", "16e", 0.1295, 0.1295, 0.1295], ["Ga", "16e", 0.6247, 0.6247, 0.6247], ["Sb", "4a", 0, 0, 0], ["As", "4b", 0.5, 0.5, 0.5], ["As", "24g", 0.0001, 0.25, 0.25]], "relaxed_in": "r²SCAN", "starting_structure": "an ordered model of a disordered alloy, made by putting other elements into a structure from the Materials Project or the Crystallography Open Database and relaxing it with the learned potential PET-OMat"}, "values": {"host_band_gap_eV": 0.91, "stable_charges": [2, 1, 0], "further_charges_may_be_stable": true, "transition_levels": [{"charges": "+2/+1", "above_valence_band_eV": 0.33, "below_conduction_band_eV": 0.58}, {"charges": "+1/0", "above_valence_band_eV": 0.75, "below_conduction_band_eV": 0.17}], "formation_energy_with_fermi_level_at_valence_band_top_eV": {"+2": 1.0, "+1": 1.33, "0": 2.08}, "formation_energy_with_fermi_level_in_mid_gap_eV": 1.79, "growth_for_these_energies": {"favours_the_defect": "most", "chemical_potentials_from_elements_at_0_K_eV": {"Sb": 0.0, "Ga": -0.47}, "in_equilibrium_with": ["the phases into which the crystal would decompose, in its place", "elemental Sb", "solid GaAs from the Materials Project"]}, "opposite_growth": {"chemical_potentials_from_elements_at_0_K_eV": {"Sb": -0.47, "Ga": 0.0}, "in_equilibrium_with": ["the phases into which the crystal would decompose, in its place", "elemental Ga", "solid GaAs from the Materials Project"], "adds_to_formation_energy_eV": 0.94}, "unpaired_electrons": {"+2": 0, "+1": 1, "0": 0}, "capture_of_a_carrier": {"charge_before": 2, "captures": "electron", "zero_phonon_line_eV": 0.58, "relaxation_energy_eV": 0.18, "mean_phonon_energy_meV": 21, "huang_rhys_factor": 8.5, "classical_barrier_to_nonradiative_capture_eV": 0.23, "emission_peak_if_radiative_eV": 0.4, "emission_width_at_300_K_eV": 0.23}}, "ground_state": {"method": "r²SCAN", "program": "our DFT code", "energy_above_hull_meV_per_atom": 18, "magnetic_order": "none"}, "notes_on_the_results": {"notes": ["Charges from +2 to 0 were calculated, in a supercell of 64 atoms whose images lie 11.5 Å apart. There, at one mean-value k-point, away from Γ, VASP relaxed 18 defect structures with PBEsol, and then, with r²SCAN, the best at each charge that the defect held. A relaxation stops, often at its first step in the second functional, once it is predicted to gain under 4 meV more in the first or 8 meV in the second, and that gain is counted. One that runs out of steps may have up to 50 meV left. The size correction (after Kumagai and Oba) uses a static permittivity of 13.2, from our DFT code's perturbation theory with r²SCAN. That functional gives this crystal a direct gap of only 0.55 eV, so the permittivity is a rough one, from a coarse k-mesh that avoids the points of high symmetry. Each of two sites of Ga had its own search through the charges. The numbers here are for the site Ga2, on which the defect costs least in r²SCAN, to within 0.05 eV, at a charge of 0.", "Aligned by the mean electrostatic potential, HSE06's valence-band top lies 0.16 eV below r²SCAN's, and its conduction-band bottom 0.23 eV above r²SCAN's, whose gap is 0.53 eV with the supercell's settings. These values leave out spin–orbit coupling, which narrows the ground state's gap by 0.14 eV. Unless it is said below, a deep level stays put while those edges move, so its depth changes by that edge's shift.", "With r²SCAN, VASP also relaxed the states that are stable or nearly so in a larger supercell, of 128 atoms whose images lie 16.2 Å apart, and corrected them likewise. That changed their energies by −0.02 eV at +2, +0.03 eV at +1 and +0.16 eV at 0. The results include those changes, while the structures, the relaxation that follows a capture and any other state's energy are the first cell's. Counting from the valence-band top, the first cell alone gave (+2/+1) at 0.29 eV; (+1/0) at 0.61 eV. A still larger cell might move (+1/0) by up to as much again, either way.", "At a charge of +2, it has 4 As at 2.64 Å, where Ga had 4 As at 2.48 Å. At a charge of +1, with one unpaired electron and 66% of the atoms' spin on three As and one Sb, it has 4 As at 2.68 Å, where Ga had 4 As at 2.48 Å. At a charge of 0, it has 4 As at 2.72 to 2.75 Å, where Ga had 4 As at 2.48 Å, and lies 0.4 Å off the site.", "These energies put the crystal 18 meV per atom above its competing phases of other formulas, which is within the functional's error, so it is taken as level with them, which narrows the chemical potentials' range or fixes them.", "At a charge of +2 the defect can capture an electron from the conduction-band bottom, which frees 0.58 eV. The atoms then move, by 2.8 amu^½ Å in mass-weighted distance, and give 0.18 eV to phonons, so the emission peaks at 0.40 eV. Of that relaxation, 0.03 eV is the correction for the cell's size, mostly for the ions' polarisation beyond it. The motion and its forces are only those within the cell. By the forces that set off that motion, the phonons' mean energy is 21 meV, and so the Huang–Rhys factor is 8.5. That makes the band 0.14 eV wide at half its height in the cold, and 0.23 eV at 300 K. The two states' parabolas cross 0.23 eV up, which is the classical barrier to capture without light. Any error in HSE06's gap passes into these energies. Stiff modes rule the phonons' mean energy, so the Huang–Rhys factor is a lower bound. In our tests in GaN, this method's emission peaks were 0.15 to 0.9 eV too low.", "No run was made at a negative charge, since the search stops where PBEsol shows no level of the defect's own for more electrons, so such a state isn't ruled out. Not every starting structure settled in the search for a distortion that traps an electron at a charge of +2, so a lower state at a charge of +1 may have been missed.", "The levels on the other site are only for information, and are from r²SCAN's energies in the first supercell, counted from HSE06's valence-band top. On Ga1 it costs 0.01 eV less in mid-gap, and has (+2/+1) at 0.50 eV; (+1/0) at 0.83 eV.", "A separate search, for the crystal's doping limits, found this defect lower in the first supercell, with a formation energy at the valence-band top of 0.84 eV at a charge of +2, though perhaps on another site. So a stable charge or a level may be missing or wrong here.", "The remaining notes are on the crystal's structure and ground state.", "Without spin–orbit coupling, a narrow gap in r²SCAN of a compound of Sb, Te, Hg or Tl can be too wide as well as too narrow."]}, "run_times": {"this_property": ["Our DFT code, r²SCAN single point (16 atoms, 3×3×3 k-mesh): 9 s on 4 vCPUs (Intel Xeon Platinum 8488C).", "Our DFT code, HSE06 single point (16 atoms, 4×4×4 k-mesh): 40 s on 16 vCPUs (AMD EPYC).", "Our DFT code, r²SCAN single point with band energies (16 atoms, 4×4×4 k-mesh, bands at 4 k-points): 15 s on 4 vCPUs (Intel Xeon 6975P-C).", "Our DFT code, r²SCAN DFPT permittivity and Born charges with their ground state (16 atoms, 3×3×3 k-mesh): 7.4 min on 4 vCPUs (Intel Xeon Platinum 8175M).", "Our DFT code, r²SCAN DFPT Γ-point phonons with their ground state (16 atoms, 3×3×3 k-mesh): 15 min on 16 vCPUs (AMD EPYC).", "pydefect, finite-size charge corrections, 16 runs: 2 to 3 s each on 4 vCPUs (AMD EPYC), summing to 35 s.", "Its runs, timed or not, include those on the perfect crystal, and any on an element, but not those behind its hull of competing phases."]}}